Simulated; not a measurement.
{"formula": "Sr2Zn4InGe3", "space_group": "P-4m2", "property": "optical response and colour of a metal", "method": {"name": "r²SCAN", "program": "dft", "known_error": "In our tests on 21 metals, its reflectance near 633 nm missed the measured one by 4 percentage points in the median, but by 19 to 28 in copper, TiN and AuAl₂, and in an earlier test by 38 in VN."}, "notes": ["The spectrum is that of independent particles, without local fields or spin–orbit coupling. The free electrons' damping isn't calculated, but taken as 0.1 eV. The transitions between bands are smeared by 0.1 eV, and their lifetimes, which would smooth peaks and dips, are left out.", "A reflectance is a flat surface's at normal incidence, and the colour is that of its mirror reflection in daylight. They and ε are means over polarisations. The film is free-standing and has that mean ε, and the sunlight is AM1.5G. The sphere is far smaller than the wavelength, and a value for a range is a mean over photon energy.", "The lowest plasmon is taken as the first energy at which ε₁ rises through zero with an ε₂ under 2, or under 5 if that zero is sharp. The strongest peak of energy loss can lie far higher. Over 8 eV ε₁ often grazes zero, so the plasmon can be many eV wide, and another zero could have counted. Its energy hasn't been tested against measurement."], "values": {"unscreened_plasma_energy_of_free_electrons_eV": 4.49, "least_unscreened_plasma_energy_over_polarisations_eV": 1.28, "polarisation_of_plasmon_and_onset": "across c", "lowest_plasmon_eV": 13.0, "interband_onset_eV": null, "reflectance_percent": {"450 nm": 54, "550 nm": 47, "633 nm": 49, "650 nm": 49}, "permittivity_at_633_nm": {"ε1": 6.2, "ε2": 20}, "interband_ε2": {"0.5 eV": 19, "0.75 eV": 21, "1 eV": 18, "1.25 eV": 14, "1.5 eV": 14, "2 eV": 19, "3 eV": 21, "5 eV": 6.2}, "colour_CIELAB": {"L*": 75, "a*": 2, "b*": -6, "C*": 6}, "sunlight_absorbed_by_an_opaque_piece_percent": 44, "daylight_through_a_10_nm_film_percent": 23, "width_of_hyperbolic_range_eV": 0.85, "absorption_of_a_small_sphere_in_water_um2_per_um3": {"400 to 700 nm": 11, "700 to 1350 nm": 6.9}, "mean_interband_ε2_from_800_to_2500_nm": 17}, "structure": {"cell": {"a": 4.375, "c": 10.95}, "sites": [["Sr", "2g", 0, 0.5, 0.2384], ["Zn", "1a", 0, 0, 0], ["Zn", "1b", 0.5, 0.5, 0], ["Zn", "2g", 0, 0.5, 0.6446], ["In", "1c", 0.5, 0.5, 0.5], ["Ge", "1d", 0, 0, 0.5], ["Ge", "2g", 0, 0.5, 0.8706]], "relaxed_in": "r²SCAN", "starting_structure": "a calculated one from the Alexandria database"}, "ground_state": {"method": "r²SCAN", "program": "dft", "energy_above_hull_meV_per_atom": 2, "magnetic_order": "none"}, "notes_on_the_results": {"notes": ["The free electrons' plasma energy is 4.49 eV (5.4 across c and 1.3 along c). The plasmon is given for light polarised across c, where the crystal conducts best. That polarisation's ε₁ first rises through zero at 1.49 eV, but with an ε₂ of 11 that is too damped to count as a plasmon. The lowest zero that is sharp, or has little loss, is the plasmon at 13.00 eV.", "Up to 8 eV, the mean ε₂ of the transitions between bands has a local peak of 23 at 2.7 eV. For light polarised across c, the ε₂ of the transitions between bands is already over 1 at 0.3 eV, the lowest energy that is looked at, so no onset is given. A clear window, in which it stays under 1 just above the plasmon, is looked for only where the plasmon lies under 5 eV.", "At 633 nm, depending on the polarisation, it reflects 46% across c and 55% along c, a contrast of 9 points.", "Between 0.5 and 5 eV, a small sphere of it in water absorbs with its most prominent peak at 1.40 eV, where its cross-section for each volume is 11 μm² per μm³ and ε is −3.4 + 10i for the polarisation that absorbs most. By 5 eV that cross-section has risen further, to 71. The sphere's plasmon needs ε₁ near −3.5 and a small ε₂.", "From 0.31 eV to 1.16 eV the crystal is hyperbolic: ε₁ is negative for one polarisation and positive for another, and in both larger in size than ε₂. The loss matters least at 0.50 eV, where ε is −112 + 46i across c and 29 + 12i along c. Its lower end is set by the positive ε₁, and just beyond it ε is 15 + 16i along c. Its upper end is set by the positive ε₁, and just beyond it ε is 22 + 22i along c."]}, "run_times": {"this_property": ["r²SCAN single point with independent-particle optics (10 atoms, 294 k-points, 147-point k-mesh for the optics, 132 bands, k·p interpolation between the k-points): 96 s on 4 vCPUs (AMD EPYC)."]}}